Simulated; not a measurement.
{"formula": "Pb2UF8", "space_group": "I4/mmm", "property": "refractive index and optical absorption", "method": {"name": "r²SCAN+U by independent particles, moved to HSE06's gap, without excitons, local fields, phonons or spin–orbit coupling", "program": "dft", "known_error": "We have no test on magnets, and in our tests on 54 other crystals with direct gaps over 1.2 eV, it missed the refractive index measured below the gap by 3% on average."}, "notes": ["Spin–orbit coupling, which is left out, splits a partly filled f shell, and may change the gap and this spectrum markedly.", "The onsets share the error of HSE06's gap. We have no test on such magnets, and in our tests on four magnetic dioxides of actinides HSE06 missed the measured gap by 0.3 eV on average.", "The remaining notes are on the crystal's structure and ground state.", "The ground state's moments on uranium are the spins alone, without the orbital moments that spin–orbit coupling brings. The real moments on uranium, and their order, may be quite different, or they may vanish.", "An order of f orbitals can distort a crystal far more here than it really does.", "Without spin–orbit coupling, the gap in r²SCAN+U of a compound of Pb, Bi or Po can be far wider than the real one, as it is in PbTe and Bi₂Te₃.", "With spin–orbit coupling a gap in r²SCAN+U is usually too narrow, so it needn't be nearer the real one than the gap without.", "r²SCAN+U can choose the wrong magnetic order, or give one to a crystal that really has none."], "caution": "The crystal's structure or ground state is in some doubt; see the notes after the results.", "values": {"refractive_index_at_long_wavelengths": 1.63, "electronic_permittivity": 2.67, "refractive_index_at_589_nm": 1.65, "refractive_index_at_589_nm_by_polarisation": {"across c": 1.65, "along c": 1.66}, "birefringence_at_long_wavelengths": 0.009, "birefringence_at_589_nm": 0.01, "abbe_number": 48, "onset_of_direct_absorption_at_1_per_μm_eV": 5.48, "onset_above_band_gap_eV": 2.22, "onset_of_direct_absorption_at_10_per_μm_eV": 6.83, "direct_absorption_at_589_nm_per_μm": 0, "efficiency_of_an_ideal_solar_cell_0.5_μm_thick_by_direct_absorption_percent": 0.2}, "structure": {"cell": {"a": 5.977, "c": 11.148}, "sites": [["Pb", "4d", 0, 0.5, 0.25], ["U", "2a", 0, 0, 0], ["F", "16m", 0.2183, 0.2183, 0.123]], "relaxed_in": "r²SCAN+U (U = 1 eV on uranium)", "starting_structure": "a calculated one, made by putting other elements into a structure from the Materials Project or the Crystallography Open Database and relaxing it with the learned potential PET-OMat"}, "ground_state": {"method": "r²SCAN+U", "program": "dft", "energy_above_hull_meV_per_atom": 60, "magnetic_order": "ferromagnetic", "kind_of_order_is_decided_in_this_method": false}, "notes_on_the_results": {"notes": ["Every transition is moved up by 1.55 eV, which makes the least direct gap 3.26 eV, as in HSE06. That is also its band gap.", "The transition across r²SCAN+U's least direct gap, at Γ, is forbidden or nearly so: its Kane energy 2|p|²/m is under 0.01 eV. No transition at that point up to 3.0 eV higher has a mean Kane energy of 1 eV.", "Direct absorption that is under 1 per μm, but can still matter in a thick piece, begins at the least direct gap of 3.26 eV.", "Some polarisation reaches 1 per μm at 5.42 eV, and at 5.63 eV all of them do, a spread of 0.21 eV. By axis, it is first reached at 5.54 eV across c and 5.46 eV along c.", "Up to 10 eV, the mean ε₂, smoothed by 0.1 eV, has a peak of 3.8 at 8.4 eV.", "In a magnet one shift for all transitions is crude, and those within an ion's own shell, which colour many such crystals, are missing. Its magnetic order, with its orbitals, has less symmetry than the given structure, and so adds to any difference between polarisations. Domains, or warmth, would average that part out. With Pb and uranium, spin–orbit coupling could lower the edge by anything from almost nothing to about 1.2 eV, and no value from this spectrum is corrected for that. If p, d or f levels of Pb and uranium form a band edge, spin–orbit coupling mixes them, which can brighten a weak or forbidden transition, though not one that parity forbids, and can shrink the spread between polarisations. r²SCAN+U misplaces the f levels of uranium, so the transitions from or to them are unreliable.", "The remaining notes are on the crystal's structure and ground state.", "The crystal lies 60 meV per atom above another structure of this formula, one from Alexandria in space group C2/m.", "The magnetic order is undecided, since the lowest states are too close to rank with confidence.", "The gap depends on the order: in r²SCAN+U and on the same k-points, another state, with opposed spins and no net moment, has a gap that is 0.13 eV wider.", "An order of the f orbitals strains the crystal by up to 1.1% and shifts atoms by up to 0.03 Å, which is averaged out in the structure that is given."]}, "run_times": {"this_property": ["HSE06 single point with band energies, 2 runs (11 atoms, 32 k-points, bands at 3 k-points, spin-polarised): 85 s to 4.3 min each on 16 vCPUs.", "PBEsol+U single point, 2 runs (11 atoms, 16 k-points, spin-polarised): 6 to 7 s each on 4 vCPUs (Intel Xeon).", "PBEsol+U search for the lowest filling of the orbitals (11 atoms, 16 k-points, spin-polarised, light settings): 16 s on 4 vCPUs (Intel Xeon 6975P-C).", "r²SCAN+U single point with independent-particle optics, 2 runs (11 atoms, 200 k-points, spin-polarised): 62 s (1 k-point for the optics, 30 empty bands) and 16 min (52 empty bands, k·p interpolation between the k-points) on 4 vCPUs (Intel Xeon).", "Together these used 2.7 vCPU-hours."]}}